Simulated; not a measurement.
{"formula": "Bi3ScS6", "space_group": "R-3", "property": "infrared spectrum", "method": {"name": "r²SCAN+rVV10, from the harmonic vibrations at Γ and the Born charges, with the response to a field in r²SCAN", "program": "dft", "known_error": "In our tests of r²SCAN on 200 measured infrared and Raman lines of 41 crystals, half of the frequencies were within 1.6% and nine in ten within 7%, soft ones worst, but no intensity was compared with a measurement."}, "notes": ["By symmetry, the optical modes are 9Ag + 9Eg, seen in Raman spectra alone; and 10Au + 10Eu, seen in infrared spectra alone.", "Only a few kinds of bond are examined in naming a mode's motion, so it may also stretch others.", "The lines are at their harmonic, transverse frequencies. Stability away from Γ wasn't calculated. Intensities are areas, averaged over directions and for a mole of the formula as it's written. A relative one has the largest as 100, and is null where symmetry forbids the line. Brackets give the direction of the field that is absorbed. Only the main shares of the kinetic energy are given.", "The values leave out spin–orbit coupling.", "The remaining notes are on the crystal's structure and ground state.", "Without spin–orbit coupling, the gap in r²SCAN+rVV10 of a compound of Pb, Bi or Po can be far wider than the real one, as it is in PbTe and Bi₂Te₃.", "With spin–orbit coupling a gap in r²SCAN+rVV10 is usually too narrow, so it needn't be nearer the real one than the gap without."], "caution": "Some of these results are doubtful; see the notes after them.", "structure": {"cell": {"a": 11.742, "c": 13.084}, "sites": [["Bi", "18f", 0.0562, 0.2656, 0.1986], ["Sc", "3a", 0, 0, 0], ["Sc", "3b", 0, 0, 0.5], ["S", "18f", 0.0297, 0.1985, 0.3957], ["S", "18f", 0.0323, 0.1896, 0.8828]], "relaxed_in": "r²SCAN+rVV10", "starting_structure": "a calculated one from the Alexandria database"}, "values": {"infrared_active_lines": 20, "strongest_line_cm-1": 208, "its_intensity_km_per_mol": 2026, "total_intensity_km_per_mol": 8474, "highest_polar_longitudinal_frequency_cm-1": 347, "lines": [{"frequency_cm-1": 40, "symmetry": "Eu (⊥ c)", "relative_intensity": 2, "raman_active": false, "kinetic_energy": "Bi 80%, S 16%"}, {"frequency_cm-1": 40, "symmetry": "Au (∥ c)", "relative_intensity": 0, "raman_active": false, "kinetic_energy": "Bi 86%"}, {"frequency_cm-1": 46, "symmetry": "Ag", "relative_intensity": null, "raman_active": true, "kinetic_energy": "Bi 97%"}, {"frequency_cm-1": 47, "symmetry": "Eg", "relative_intensity": null, "raman_active": true, "kinetic_energy": "Bi 99%"}, {"frequency_cm-1": 58, "symmetry": "Ag", "relative_intensity": null, "raman_active": true, "kinetic_energy": "Bi 97%"}, {"frequency_cm-1": 65, "symmetry": "Eu (⊥ c)", "relative_intensity": 3, "raman_active": false, "kinetic_energy": "Bi 80%"}, {"frequency_cm-1": 71, "symmetry": "Au (∥ c)", "relative_intensity": 0, "raman_active": false, "kinetic_energy": "Bi 78%"}, {"frequency_cm-1": 83, "symmetry": "Eg", "relative_intensity": null, "raman_active": true, "kinetic_energy": "Bi 89%"}, {"frequency_cm-1": 90, "symmetry": "Au (∥ c)", "relative_intensity": 6, "raman_active": false, "kinetic_energy": "S 85%", "motion": "stretches Bi–S"}, {"frequency_cm-1": 92, "symmetry": "Ag", "relative_intensity": null, "raman_active": true, "kinetic_energy": "Bi 92%"}, {"frequency_cm-1": 102, "symmetry": "Eg", "relative_intensity": null, "raman_active": true, "kinetic_energy": "Bi 94%"}, {"frequency_cm-1": 108, "symmetry": "Eu (⊥ c)", "relative_intensity": 94, "raman_active": false, "kinetic_energy": "S 61%, Sc 21%, Bi 19%", "motion": "stretches Bi–S"}, {"frequency_cm-1": 133, "symmetry": "Eg", "relative_intensity": null, "raman_active": true, "kinetic_energy": "S 91%"}, {"frequency_cm-1": 135, "symmetry": "Ag", "relative_intensity": null, "raman_active": true, "kinetic_energy": "S 96%", "motion": "stretches Bi–S"}, {"frequency_cm-1": 135, "symmetry": "Eu (⊥ c)", "relative_intensity": 14, "raman_active": false, "kinetic_energy": "S 70%, Bi 17%", "motion": "stretches Bi–S"}, {"frequency_cm-1": 144, "symmetry": "Au (∥ c)", "relative_intensity": 0, "raman_active": false, "kinetic_energy": "S 47%, Sc 46%"}, {"frequency_cm-1": 149, "symmetry": "Au (∥ c)", "relative_intensity": 29, "raman_active": false, "kinetic_energy": "S 51%, Bi 28%, Sc 20%"}, {"frequency_cm-1": 153, "symmetry": "Eu (⊥ c)", "relative_intensity": 7, "raman_active": false, "kinetic_energy": "S 76%, Bi 17%"}, {"frequency_cm-1": 165, "symmetry": "Eg", "relative_intensity": null, "raman_active": true, "kinetic_energy": "S 99%"}, {"frequency_cm-1": 175, "symmetry": "Ag", "relative_intensity": null, "raman_active": true, "kinetic_energy": "S 97%", "motion": "stretches Bi–S"}, {"frequency_cm-1": 177, "symmetry": "Eu (⊥ c)", "relative_intensity": 4, "raman_active": false, "kinetic_energy": "S 85%"}, {"frequency_cm-1": 183, "symmetry": "Eg", "relative_intensity": null, "raman_active": true, "kinetic_energy": "S 99%", "motion": "stretches Bi–S"}, {"frequency_cm-1": 189, "symmetry": "Au (∥ c)", "relative_intensity": 19, "raman_active": false, "kinetic_energy": "S 74%, Sc 23%", "motion": "stretches Bi–S"}, {"frequency_cm-1": 193, "symmetry": "Ag", "relative_intensity": null, "raman_active": true, "kinetic_energy": "S 96%", "motion": "stretches Bi–S"}, {"frequency_cm-1": 207, "symmetry": "Au (∥ c)", "relative_intensity": 11, "raman_active": false, "kinetic_energy": "S 69%, Sc 30%"}, {"frequency_cm-1": 208, "symmetry": "Eu (⊥ c)", "relative_intensity": 100, "raman_active": false, "kinetic_energy": "S 54%, Sc 39%"}, {"frequency_cm-1": 224, "symmetry": "Eg", "relative_intensity": null, "raman_active": true, "kinetic_energy": "S 98%", "motion": "stretches Bi–S"}, {"frequency_cm-1": 227, "symmetry": "Au (∥ c)", "relative_intensity": 7, "raman_active": false, "kinetic_energy": "S 94%", "motion": "stretches Bi–S"}, {"frequency_cm-1": 231, "symmetry": "Ag", "relative_intensity": null, "raman_active": true, "kinetic_energy": "S 98%", "motion": "stretches Bi–S"}, {"frequency_cm-1": 243, "symmetry": "Eu (⊥ c)", "relative_intensity": 6, "raman_active": false, "kinetic_energy": "S 60%, Sc 38%"}, {"frequency_cm-1": 272, "symmetry": "Eg", "relative_intensity": null, "raman_active": true, "kinetic_energy": "S 98%", "motion": "stretches Bi–S"}, {"frequency_cm-1": 279, "symmetry": "Au (∥ c)", "relative_intensity": 7, "raman_active": false, "kinetic_energy": "S 63%, Sc 36%", "motion": "stretches Sc–S"}, {"frequency_cm-1": 289, "symmetry": "Eu (⊥ c)", "relative_intensity": 42, "raman_active": false, "kinetic_energy": "S 63%, Sc 36%", "motion": "stretches Sc–S"}, {"frequency_cm-1": 291, "symmetry": "Au (∥ c)", "relative_intensity": 44, "raman_active": false, "kinetic_energy": "S 73%, Sc 26%", "motion": "stretches Sc–S"}, {"frequency_cm-1": 304, "symmetry": "Eg", "relative_intensity": null, "raman_active": true, "kinetic_energy": "S 98%", "motion": "stretches Bi–S"}, {"frequency_cm-1": 307, "symmetry": "Eu (⊥ c)", "relative_intensity": 23, "raman_active": false, "kinetic_energy": "S 83%, Sc 16%", "motion": "stretches Bi–S and Sc–S"}, {"frequency_cm-1": 311, "symmetry": "Ag", "relative_intensity": null, "raman_active": true, "kinetic_energy": "S 100%", "motion": "stretches Bi–S and Sc–S"}, {"frequency_cm-1": 333, "symmetry": "Ag", "relative_intensity": null, "raman_active": true, "kinetic_energy": "S 99%"}]}, "ground_state": {"method": "r²SCAN+rVV10", "program": "dft", "energy_above_hull_meV_per_atom": 62, "magnetic_order": "none"}, "notes_on_the_results": {"notes": ["The second strongest line, at 108 cm⁻¹, is 94% as strong as the strongest, so a small error could make them change places.", "The Born charges, as means over directions and each element's atoms, are 4.89 for Bi, 4.27 for Sc and −3.16 for S. A line's dipole needn't follow from the mean Born charges, since their principal values run from 2.78 to 5.51 for Sc and from −4.39 to −1.50 for S."]}, "run_times": {"this_property": ["r²SCAN+rVV10 finite-difference Γ-point phonons with their ground state (20 atoms, 32 k-points): 8 s on one H100 GPU.", "r²SCAN DFPT permittivity and Born charges with their ground state (20 atoms, 32 k-points, further k-points of its own for the field's response): 47 s on 16 vCPUs (AMD EPYC).", "Together these used 13 vCPU-minutes and 8 s of an H100."]}}